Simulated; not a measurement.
{"material": "an amorphous solid of 20.0% As, 80.0% Se by atoms", "nominal_atomic_percent": {"As": 20.0, "Se": 80.0}, "how_its_cells_were_made": "A learned potential (a NEP) cooled 6 melts of about 100 atoms (starting temperature 1200 K) at 0.7 K/ps, under 0.3 GPa, and another, PET-MAD, annealed them. VASP, in r²SCAN+rVV10 without spin, then relaxed each glass's atoms and volume at 0 K. The melts were cooled under a load, which was chosen to bring six trial glasses near their measured densities. So fast a quench leaves more disorder than a real glass has, and the composition may really crystallise or unmix.", "cell": "Number 5 of 6. One cell's values scatter about the glass's.", "atoms_in_the_cell": {"As": 20, "Se": 80}, "structure": {"method": "A learned potential's quench, last relaxed in r²SCAN+rVV10 by our DFT code.", "cubic_cell_side_angstrom": 14.547, "positions_angstrom": {"As": [[11.63, 10.13, 8.7], [11.42, 6.44, 12.36], [11.22, 2.99, 5.33], [10.84, 5.71, 7.0], [14.11, 4.5, 2.92], [0.39, 7.63, 1.89], [13.08, 6.78, 9.37], [6.7, 9.14, 13.18], [2.8, 4.3, 5.02], [7.21, 5.73, 5.19], [9.54, 0.79, 3.03], [3.66, 13.29, 3.64], [9.2, 6.32, 9.66], [6.64, 1.27, 7.69], [3.27, 9.91, 4.72], [13.5, 2.04, 12.95], [0.45, 1.75, 5.23], [4.06, 14.13, 6.74], [14.38, 10.92, 6.55], [0.99, 2.76, 10.46]], "Se": [[13.02, 6.7, 6.98], [8.41, 11.19, 10.45], [10.81, 2.3, 8.64], [3.88, 2.8, 12.89], [8.1, 13.46, 10.97], [8.84, 3.55, 8.3], [4.82, 3.03, 4.86], [1.59, 10.7, 11.11], [14.42, 5.54, 0.77], [12.76, 11.44, 1.92], [2.11, 2.68, 6.72], [10.71, 5.3, 4.63], [7.55, 11.28, 8.18], [0.24, 6.49, 4.05], [2.9, 12.58, 11.64], [11.36, 13.83, 9.2], [5.95, 5.56, 13.71], [0.0, 13.02, 5.29], [11.8, 10.15, 13.11], [8.65, 0.22, 6.72], [12.74, 12.02, 9.72], [9.76, 7.95, 11.32], [7.59, 7.32, 3.42], [2.74, 7.88, 1.28], [14.15, 14.47, 7.07], [11.77, 1.89, 3.3], [6.5, 9.25, 7.88], [3.73, 7.8, 3.91], [5.93, 5.11, 8.31], [1.8, 7.8, 13.5], [9.51, 8.44, 4.16], [0.73, 9.65, 4.71], [8.54, 9.62, 0.13], [5.37, 14.12, 8.75], [1.67, 3.18, 3.14], [5.46, 12.89, 5.24], [10.26, 6.52, 14.49], [8.8, 3.77, 1.63], [12.29, 9.46, 0.75], [14.06, 1.5, 0.71], [8.03, 2.72, 14.23], [13.67, 9.1, 9.49], [2.65, 12.33, 7.53], [3.63, 4.84, 13.95], [6.03, 7.55, 0.35], [2.61, 8.88, 7.84], [6.05, 4.43, 3.46], [7.46, 13.55, 14.43], [0.53, 0.71, 11.72], [1.33, 13.74, 8.76], [8.58, 10.52, 4.73], [6.9, 13.49, 2.17], [3.39, 3.07, 10.61], [0.2, 4.06, 12.32], [5.39, 11.08, 13.81], [12.15, 3.58, 10.11], [8.3, 1.73, 4.91], [10.32, 14.23, 11.26], [4.46, 9.27, 9.2], [10.66, 4.18, 11.89], [9.15, 0.64, 14.2], [9.32, 7.51, 7.51], [13.56, 3.48, 6.0], [9.76, 11.29, 13.56], [5.3, 6.52, 6.47], [9.36, 11.74, 2.87], [12.05, 10.46, 6.31], [0.86, 6.15, 9.81], [10.69, 13.41, 3.87], [1.23, 12.78, 0.09], [4.77, 0.08, 2.01], [0.58, 11.56, 2.02], [3.71, 11.12, 2.63], [6.82, 6.36, 10.08], [7.43, 2.28, 9.69], [1.62, 0.43, 0.79], [5.12, 11.88, 11.6], [10.96, 4.6, 1.13], [2.06, 6.58, 7.84], [0.67, 9.82, 13.08]]}}, "density": {"method": "The volume that VASP's r²SCAN+rVV10 gave after the learned potential's quench.", "known_error": "It was about 4% under the measured density in 32 chalcogenide glasses and films.", "g_per_cm3": 4.22}, "thermal_conductivity": {"method": "Calculated by the harmonic theory of Allen and Feldman, in r²SCAN+rVV10 without spin, by our plane-wave PAW DFT code. That relaxed the cell's atoms again at its volume, to 0.003 eV/Å, and found its force constants by perturbation theory, at 300 eV and Γ. They were interpolated to 4×4×4 wavevectors, with the long-ranged forces of the Born charges. A mode's diffusivity sums its couplings to the others by the heat flux, and we gave that sum's delta function a Gaussian's standard deviation of 0.35 meV, which is four spacings of the lower half of the modes. The modes have Bose–Einstein statistics, and the structure is frozen at every temperature. Anharmonicity, the long free paths of sound waves, any electrons' heat and a film's interfaces are left out.", "known_error": "It usually reads low, and it failed its check on changes. For about 35 chalcogenide glasses and films at room temperature, it gave a median of about 0.75 of the measured value, and 0.6 to 1.15 for eight in ten. Most bulk selenides read about 0.7, as did Ge₂Sb₂Te₅, the best-measured film, while one laboratory's films and two Te-rich glasses mostly read high. It followed the changes among bulk Ge–Ga–Se glasses, but among like tellurides it did worse than assuming none. Other temperatures are unchecked, and many such glasses soften or crystallise below 600 K.", "at_300_k_w_per_m_k": 0.143, "along_x_y_and_z_at_300_k_w_per_m_k": [0.157, 0.161, 0.111], "by_temperature_w_per_m_k": {"100 K": 0.131, "150 K": 0.138, "200 K": 0.141, "250 K": 0.142, "300 K": 0.143, "400 K": 0.144, "500 K": 0.145, "600 K": 0.145}}, "dielectric_response": {"method": "Perturbation theory in r²SCAN+rVV10 by our DFT code, on one shifted k-point, with the ions' part from the harmonic modes at Γ. One soft mode can dominate that part in a cell.", "known_error": "These weren't checked against measurements, and defect levels in a quenched cell's gap can inflate them. In 99 chalcogenide cells the electronic constant was a median 6% above that of a method in VASP, and the static one 9%.", "electronic_dielectric_constant": 7.72, "static_dielectric_constant": 10.7, "mean_born_charges_e": {"As": 1.79, "Se": -0.45}}, "run_times": ["r²SCAN+rVV10 relaxation, perturbation theory with a field and Allen–Feldman sums in our DFT code (100 atoms): 1,509 s on 16 vCPUs (AMD EPYC)."]}